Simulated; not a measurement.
{"formula": "Sr5Mn3O12F", "space_group": "P6_3/m", "property": "magnetic ground state among collinear orders", "method": {"name": "r²SCAN+U (U = 1.7 eV on Mn)", "program": "dft", "known_error": "On oxides and halides with a U in our tests, it told rightly whether a magnet has a net moment or is an antiferromagnet in 158 of 184, missed measured ordered moments by 0.3 μB on average, and gave an order to 10 of 11 that really have none. Its competing phases and elements may have used any of our builds. Put on one zero, their energies agreed within 0.13 meV per atom in nine of ten, but about one magnetic run in fifty ended in another state."}, "notes": ["The moments are spins alone, and a site's is that within a sphere whose radius is about 0.4 of its atom's shortest bond.", "A label such as O3 counts that element's sites, in the structure's order.", "In our tests on oxides, the gap in r²SCAN with a U missed measured ones by 0.5 eV on average, and was about as often too wide as too narrow."], "caution": "Some of these results are doubtful; see the notes after them.", "values": {"magnetic_order": "ferromagnetic", "kind_of_order_is_decided_in_this_method": false, "net_moment_μB_per_formula_unit": 6.0, "magnetisation_T": 0.22, "site_moments_μB": {"Mn": 1.55, "O3": 0.03}, "list_of_orders": [{"order": "spins opposed in 2/3 of the Mn–Mn pairs at 4.41 Å, 2/3 at 4.94 Å and none at 5.32 Å", "energy_meV_per_magnetic_atom": -0.8}, {"order": "spins opposed in 1/3 of the Mn–Mn pairs at 4.41 Å, 2/3 at 4.94 Å and 1/3 at 5.32 Å", "energy_meV_per_magnetic_atom": -0.6}, {"order": "spins opposed in all of the Mn–Mn pairs at 4.41 Å, 2/3 at 4.94 Å and 1/3 at 5.32 Å", "energy_meV_per_magnetic_atom": 0.0}, {"order": "spins opposed in 2/3 of the Mn–Mn pairs at 4.41 Å, 2/3 at 4.94 Å and 1/3 at 5.32 Å", "energy_meV_per_magnetic_atom": 0.0}, {"order": "parallel spins", "energy_meV_per_magnetic_atom": 0}]}, "structure": {"cell": {"a": 9.925, "c": 7.433}, "sites": [["Sr", "4f", "1/3", "2/3", 0.0017], ["Sr", "6h", 0.2508, 0.011, 0.25], ["Mn", "6h", 0.0304, 0.6321, 0.25], ["O", "6h", 0.126, 0.5307, 0.25], ["O", "6h", 0.482, 0.3169, 0.25], ["O", "12i", 0.0934, 0.7506, 0.0695], ["F", "2a", 0, 0, 0.25]], "relaxed_in": "r²SCAN+U (U = 1.7 eV on Mn)", "starting_structure": "a guess, made by putting other elements into another crystal's structure, and relaxing or resizing it with learned potentials"}, "ground_state": {"method": "r²SCAN+U", "program": "dft", "energy_above_hull_meV_per_atom": 4}, "notes_on_the_results": {"notes": ["By their coarse meshes of k-points, the list's energies can be several meV off.", "The magnetic order is undecided, since the lowest states are too close to rank with confidence. One of them has opposed spins and no net moment, and the values are for another.", "No state is clearly lower than this one, of those found from 14 collinear starts. The list's distances and energies, per Mn, are from rougher runs with fewer k-points, on the structure relaxed from parallel spins. With the full k-points, and relaxed only where that promised a gain, the best other state lies 0.8 meV per Mn lower. That is so slight that parallel spins are shown by convention. The gap depends on the order: in r²SCAN+U and on the same k-points, another state, with opposed spins and no net moment, has a gap that is 0.07 eV wider. In the rougher runs, an opposed order at +1.7 meV per Mn has a gap in r²SCAN+U that is 0.19 eV wider than parallel spins'. The list leaves out further states, from +0.4 up.", "The electrons with a U may settle in several states, and this is the lowest that a search found in this cell."]}}